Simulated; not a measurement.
{"formula": "Ti2(PO4)3", "space_group": "R-3c", "property": "magnetic moments under pressure", "method": {"name": "r²SCAN, from cells of slightly less and more volume with the shape and atoms relaxed, at 0 K", "program": "dft", "known_error": "In our tests of r²SCAN on three strongly magnetic metals, the net moment's fall with pressure was within 12% of the measured one in two of them, but three times too small in YFe₂, and in 29 crystals whose d ln m/d ln V was 1 or more, another meta-GGA found no magnetic order in half, and typically differed by a factor of two in the rest."}, "notes": ["The remaining notes are on the crystal's structure and ground state.", "r²SCAN can give a metal moments that are too large, or that the real one lacks, and can choose the wrong order."], "caution": "The crystal's structure or ground state is in some doubt; see the notes after the results.", "structure": {"cell": {"a": 8.575, "c": 21.917}, "sites": [["Ti", "12c", 0, 0, 0.1409], ["P", "18e", 0.2816, 0, 0.25], ["O", "36f", 0.0312, 0.1964, 0.1937], ["O", "36f", 0.0314, 0.1989, 0.9076]], "relaxed_in": "r²SCAN", "starting_structure": "a calculated one from the Materials Project"}, "values": {"log_moment_slope_with_log_volume": 0.27, "hydrostatic_bulk_modulus_GPa": 81.6}, "ground_state": {"method": "r²SCAN", "program": "dft", "energy_above_hull_meV_per_atom": 55, "magnetic_order": "ferromagnetic", "kind_of_order_is_decided_in_this_method": false}, "notes_on_the_results": {"notes": ["With 2% less and more volume (steps of 0.02 in ln V), and the shape and atoms relaxed, in the same magnetic order, the pressure changes by +1.46 and −1.81 GPa, which is a bulk modulus of 81.6 GPa. Each 1% of volume changes a by 0.02% and c by 0.96%.", "The integral of the spin density's size, which is 0.08 μB per atom, changes by −0.54% when squeezed and by +0.56% when stretched, so d ln m/d ln V is 0.27. The net moment changes by −0.001 and +0.001 μB per formula unit.", "The remaining notes are on the crystal's structure and ground state.", "The magnetic order is undecided, since the lowest states are too close to rank with confidence.", "The ground state's Fermi level lies about 0.2 eV below a gap of about 3.1 eV, with 2 holes between them for every 34 atoms. The crystal's carriers and moments are those of holes in its anions' p bands. A functional without exact exchange spreads such holes too far, and so can a hybrid on the same symmetric structure. A real crystal would probably trap them, on single anions or in bonds between two, and not be a magnetic metal."]}, "run_times": {"this_property": ["r²SCAN relaxation in a fixed cell, 5 runs (34 atoms, 6×6×6 k-mesh, spin-polarised): from 54 s (4 steps) to 84 s (7 steps) on 16 vCPUs (AMD EPYC), summing to 5.6 min."]}}